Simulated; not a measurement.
{"material": "amorphous Al₇₆Zr₁₉Ti₅ oxide", "nominal_atomic_percent": {"Al": 29.01, "O": 61.83, "Ti": 1.91, "Zr": 7.25}, "how_its_cells_were_made": "The learned potential PET-MAD-S 1.6 cooled 6 melts of about 99 atoms (starting temperature 3000 to 3200 K) at 66 to 70 K/ps, with its pressure corrected to DFT's, to 45% of their starting temperature, and then to 300 K in a few ps. VASP, in r²SCAN+rVV10 without spin, then relaxed each glass's atoms and volume at 0 K. Springs kept the hot anions from pairing. So fast a quench leaves more disorder than a real glass has, and the composition may really crystallise or unmix.", "cell": "Number 2 of 6. One cell's values scatter about the glass's.", "atoms_in_the_cell": {"Al": 28, "O": 60, "Ti": 2, "Zr": 7}, "structure": {"method": "A learned potential's quench, last relaxed in r²SCAN+rVV10 by our DFT code.", "cubic_cell_side_angstrom": 10.286, "positions_angstrom": {"Al": [[9.19, 7.92, 8.67], [9.74, 3.21, 6.0], [1.41, 1.76, 3.87], [5.81, 0.17, 0.48], [0.99, 10.07, 9.98], [3.57, 10.22, 8.39], [2.9, 0.35, 1.53], [7.26, 2.74, 6.99], [6.56, 0.22, 4.18], [8.71, 2.57, 3.6], [0.26, 6.63, 0.66], [6.35, 9.99, 7.46], [3.82, 0.53, 5.41], [4.9, 5.32, 0.69], [8.5, 8.75, 5.62], [1.89, 7.44, 8.62], [8.54, 0.75, 1.61], [10.04, 3.43, 0.77], [7.08, 5.1, 3.02], [3.47, 5.54, 4.73], [8.03, 8.25, 2.79], [0.24, 9.16, 2.75], [5.76, 3.62, 4.76], [9.1, 0.4, 7.84], [0.95, 5.56, 6.17], [6.95, 2.87, 10.24], [8.02, 5.65, 6.15], [2.33, 4.69, 0.07]], "O": [[6.5, 8.9, 3.36], [9.65, 2.08, 1.82], [9.28, 8.49, 4.06], [6.44, 5.59, 7.27], [1.61, 6.24, 9.9], [4.64, 0.28, 6.93], [8.5, 3.77, 10.24], [8.64, 4.22, 2.96], [1.17, 3.37, 9.91], [2.33, 1.52, 5.37], [4.51, 6.99, 4.45], [8.5, 4.06, 7.21], [1.94, 0.27, 7.62], [8.03, 9.21, 8.43], [7.16, 9.93, 5.75], [9.61, 5.4, 5.34], [6.23, 6.1, 9.82], [8.1, 2.66, 5.3], [4.62, 1.09, 1.32], [6.49, 3.43, 8.64], [10.1, 1.63, 6.83], [9.03, 6.74, 10.07], [7.48, 1.19, 7.75], [0.37, 4.96, 1.46], [8.21, 6.53, 2.74], [5.64, 2.95, 6.32], [4.09, 3.98, 4.19], [8.93, 9.35, 1.7], [1.15, 9.96, 1.43], [3.33, 4.44, 1.5], [0.65, 0.15, 3.99], [3.84, 4.99, 9.4], [0.53, 8.48, 9.28], [4.11, 7.03, 0.72], [1.38, 6.89, 7.11], [3.5, 9.23, 2.44], [8.83, 6.55, 7.61], [5.33, 10.06, 9.13], [10.13, 0.9, 9.27], [0.5, 7.4, 2.24], [7.25, 1.2, 0.48], [3.32, 2.65, 8.02], [5.65, 8.14, 7.38], [6.32, 3.27, 3.14], [3.34, 8.41, 8.72], [9.82, 9.36, 6.65], [2.52, 1.84, 2.53], [6.74, 5.13, 4.84], [0.93, 3.93, 6.87], [0.13, 2.91, 4.29], [2.74, 9.31, 5.42], [5.61, 3.61, 0.75], [5.02, 1.03, 4.23], [7.85, 1.01, 3.24], [7.45, 7.32, 5.62], [1.72, 5.66, 4.54], [4.05, 5.52, 6.42], [2.68, 0.43, 9.95], [5.7, 5.84, 2.23], [6.03, 8.76, 0.89]], "Ti": [[5.65, 6.86, 6.09], [1.26, 10.11, 5.88]], "Zr": [[4.64, 4.1, 7.79], [4.41, 2.9, 2.34], [7.85, 5.31, 8.93], [5.19, 7.86, 9.52], [1.38, 2.27, 8.11], [10.08, 5.7, 3.33], [4.83, 7.85, 2.52]]}}, "density": {"method": "The volume that VASP's r²SCAN+rVV10 gave after the learned potential's quench.", "known_error": "It was 4% from the measured density (root mean square) in 45 oxide glasses and dense films.", "g_per_cm3": 3.74}, "thermal_conductivity": {"method": "Calculated by the harmonic theory of Allen and Feldman, in r²SCAN+rVV10 without spin, by our plane-wave PAW DFT code. That relaxed the cell's atoms again at its volume, to 0.003 eV/Å, and found its force constants by perturbation theory, at 500 eV and Γ. They were interpolated to 4×4×4 wavevectors, with the long-ranged forces of the Born charges. A mode's diffusivity sums its couplings to the others by the heat flux, and we gave that sum's delta function a Gaussian's standard deviation of 1.5 meV, which is four spacings of the lower half of the modes. The modes have Bose–Einstein statistics, and the structure is frozen at every temperature. Anharmonicity, the long free paths of sound waves, any electrons' heat and a film's interfaces are left out.", "known_error": "It usually reads low, and it failed its check on films. For about 55 bulk oxide glasses at room temperature, it gave a median 0.8 of the measured value, and 0.65 to 1.1 for eight in ten. About a quarter of those were measured as diffusivities, which we multiplied by our own heat capacities. For 19 oxide and nitride films the median was 0.8 too, but that range was 0.5 to 1.6, and it predicted the changes between one laboratory's films no better than assuming none. In–Zn and In–Ga–Zn oxides read 0.45 to 0.75, and no oxide of Hf or Zr could be checked. Other temperatures are nearly unchecked, and the cold values can be much lower still, as Si₃N₄'s was at 100 K.", "cautions": ["Some of these results are doubtful; see the notes after them."], "at_300_k_w_per_m_k": 1.21, "along_x_y_and_z_at_300_k_w_per_m_k": [1.29, 1.16, 1.19], "by_temperature_w_per_m_k": {"100 K": 0.476, "150 K": 0.739, "200 K": 0.944, "250 K": 1.1, "300 K": 1.21, "400 K": 1.36, "500 K": 1.44, "600 K": 1.5}, "notes_on_the_results": {"cautions": ["In this cell, halving or doubling the Gaussian changes the value at 100 K by 11%."]}}, "dielectric_response": {"method": "Perturbation theory in r²SCAN+rVV10 by our DFT code, on a shifted 2×2×2 mesh, with the ions' part from the harmonic modes at Γ. One soft mode can dominate that part in a cell.", "known_error": "These weren't themselves checked against measurements. In 356 oxide cells both constants were a median 2% above those of a method in VASP, whose static constant erred by about 25% against measured oxides. That one was 1.6 to 1.8 times too high for five of nine films with much La or Zr, and only 0.4 to 0.6 of the four highest measured constants, those of Nb₂O₅, SrTa₂O₆, LaLuO₃ and a bismuth borate.", "electronic_dielectric_constant": 3.32, "static_dielectric_constant": 10.7, "mean_born_charges_e": {"Al": 2.85, "O": -2.01, "Ti": 4.16, "Zr": 4.67}}, "run_times": ["r²SCAN+rVV10 relaxation, perturbation theory with a field and Allen–Feldman sums in our DFT code (97 atoms): 354 s on 16 vCPUs (AMD EPYC)."]}